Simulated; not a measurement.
{"formula": "CaCrO4·H2O", "space_group": "Pbca", "property": "relaxed structure and formation energy", "method": {"name": "r²SCAN", "program": "dft", "known_error": "On oxides and halides in our tests, it missed measured formation enthalpies by 0.07 eV per atom and volumes by 1% on average. Its competing phases and elements may have used any of our builds. Put on one zero, their energies agreed within 0.13 meV per atom in nine of ten, but about one magnetic run in fifty ended in another state."}, "notes": ["The hull is built from a list of measured and predicted phases of these elements, in the same method. Most of those were relaxed by a learned potential and then loosely by DFT, which in a few left the potential's cell as it was.", "In our tests the cohesive energies of 22 transition metals missed by 0.4 eV per atom on average, and a compound carries its elements' errors in proportion.", "The formation energy leaves out zero-point energy, which matters with so much hydrogen.", "A label such as O1 counts that element's sites, in the structure's order.", "Our list of phases has no other structure of this formula, so none was compared.", "In a chromate or an alkali metal's vanadate, the gap in r²SCAN can be too wide, as four were by 15 to 23% in our tests."], "values": {"formation_energy_eV_per_atom": -2.027, "energy_above_hull_meV_per_atom": 8, "cohesive_energy_eV_per_atom": 4.74, "band_gap_eV": 3.17, "gap_is_direct": false, "least_direct_gap_eV": 3.19, "density_g_per_cm3": 2.84, "volume_Å3_per_atom": 11.33, "magnetic_order": "none", "dimensions_of_bonding": 3, "is_polar": false, "nearest_neighbours_Å": {"O–H": 0.98, "Cr–O": 1.62, "Ca–O": 2.35}, "neighbours": {"Ca": "8 O at 2.35 to 2.71 Å", "Cr": "4 O at 1.62 to 1.66 Å [CrO₄ tetrahedron, angles 105 to 111°]", "O1 and O4": "1 Cr at 1.62 to 1.64 Å and 1 Ca at 2.35 to 2.39 Å", "O2 and O5": "1 Cr at 1.65 to 1.66 Å and 2 Ca at 2.38 to 2.71 Å", "O3": "2 H at 0.98 Å (104° apart) and 2 Ca at 2.45 and 2.57 Å (Ca–O–Ca 108°)", "H1 and H2": "1 O at 0.98 Å, facing 1 O at 1.77 to 1.84 Å (O–H···O 166 to 176°)"}, "shortest_distances_of_other_pairs_Å": {"Ca–Cr": 3.24}, "lowest_mixture_of_other_formulas": [{"formula": "CaCrO4", "space_group": "I4_1/amd", "share_of_atoms": 0.667, "formation_energy_eV_per_atom": -2.529, "structure_is_from": "the Materials Project"}, {"formula": "H2O", "space_group": "Cmc2_1", "share_of_atoms": 0.333, "formation_energy_eV_per_atom": -1.045, "structure_is_from": "the Materials Project"}], "energy_above_that_mixture_meV_per_atom": 8}, "measured": ["Measured at an unlisted temperature: a = 8.014 Å, b = 8.147 Å and c = 12.761 Å (Bars et al., Acta Crystallographica B 33, 3751, 1977; COD 2106240). The relaxed volume is 2.1% smaller. In the measured cell, the relaxed fractional coordinates put every atom but H within 0.05 Å of its measured place, and every H within 0.20 Å. A measured place of H is often rough, above all where it was found with X-rays, which hardly see H and put it too near the atom that it is bonded to.", "Measured: density 2.79 g/cm³.", "Measured: density 2.793 g/cm³ (single crystal).", "Measured: volume 11.57 Å³/atom (diffraction)."], "structure": {"cell": {"a": 7.962, "b": 8.099, "c": 12.647}, "sites": [["Ca", "8c", 0.2356, 0.0946, 0.1691], ["Cr", "8c", 0.1281, 0.6182, 0.8757], ["O", "8c", 0.0041, 0.7249, 0.3998], ["O", "8c", 0.0262, 0.0296, 0.3133], ["O", "8c", 0.0896, 0.6548, 0.6096], ["O", "8c", 0.2076, 0.5522, 0.9855], ["O", "8c", 0.2193, 0.1731, 0.794], ["H", "8c", 0.0203, 0.1673, 0.8557], ["H", "8c", 0.0646, 0.6616, 0.5339]], "relaxed_in": "r²SCAN", "before_relaxation": {"source": "a measured one from the Crystallography Open Database", "space_group": "Pbca", "cell": {"a": 8.014, "b": 8.147, "c": 12.761}, "sites": [["Ca", "8c", 0.2365, 0.097, 0.1714], ["Cr", "8c", 0.1291, 0.6178, 0.8758], ["O", "8c", 0.0063, 0.7242, 0.3968], ["O", "8c", 0.0273, 0.0327, 0.3154], ["O", "8c", 0.0927, 0.6514, 0.6096], ["O", "8c", 0.2088, 0.5565, 0.9859], ["O", "8c", 0.2185, 0.1685, 0.7936], ["H", "8c", 0.002, 0.153, 0.86], ["H", "8c", 0.067, 0.653, 0.544]]}}, "notes_on_the_results": {"notes": ["DFT reaches this structure both by itself and after a learned potential has taken the relaxation's first steps. No distortion of lower symmetry was looked for, except any that an order of spins or orbitals brings, so the crystal may be unstable against one.", "Through its 8 O, Ca shares edges with 2 Ca and 1 Cr, and corners with 2 Ca and 4 Cr. Through its 4 O, Cr shares an edge with 1 Ca, and corners with 4 Ca.", "The formation energy is relative to fcc Ca, antiferromagnetic bcc Cr, O₂ molecules and H₂ molecules.", "The relaxed crystal is itself among the listed phases, one from the Materials Project, and the Materials Project or the COD lists a sample in its space group.", "No moments survive from a start with parallel spins.", "The band gap is indirect, from Γ to a point near k = (0.28, 0, 0). At their nearest, the two edges' k-points lie 0.22 Å⁻¹ apart. The least direct gap lies at a point near k = (0.2, 0, 0). Here k is in the reciprocal axes of the conventional cell."]}, "run_times": {"relaxation_and_ground_state": ["The learned potential PET-OMat, first guess at the structure, which DFT may not use (72 atoms): 13 s on 4 vCPUs (AMD EPYC).", "r²SCAN single point, 2 runs (72 atoms, 18 k-points, spin-polarised): 52 to 55 s each on 4 vCPUs.", "r²SCAN single point (72 atoms, 75 k-points): 4 s on one H100 GPU.", "r²SCAN relaxation, 2 runs (72 atoms): 62 s (8 k-points, 7 steps) and 77 s (18 k-points, 6 steps) on 4 vCPUs (Intel Xeon 6975P-C).", "r²SCAN single point with band energies (72 atoms, 18 k-points, bands at 45 k-points): 49 s on 16 vCPUs (AMD EPYC).", "r²SCAN single point with band energies (72 atoms, 18 k-points, bands at 13 k-points): 51 s on 4 vCPUs (Intel Xeon 6975P-C).", "Together these used 34 vCPU-minutes and 4 s of an H100."]}}